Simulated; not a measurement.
{"formula": "NbO2", "space_group": "P2_1/c", "property": "Bader charges", "method": {"name": "r²SCAN, with Bader's analysis of the density", "program": "our DFT code", "known_error": "In our tests on over 100 crystals, our DFT code's and VASP's mean charges of an element differed by 0.01 e in the median, and by about 0.3 e at most, in perchlorates, where our DFT code's match a calculation with all the electrons."}, "notes": ["Sites are numbered by element in the order of the structure's list, and are given only where an element's atoms differ by 0.05 e or more.", "A Bader charge is not an oxidation state: in a salt it's usually smaller, and in an alloy it also counts how the atoms share the space.", "Our own script averages the atoms' charges, and gives any maximum of the density on a bond between two like atoms of a non-metal or metalloid to those atoms.", "Electrons between the atoms, as in an electride, count as an atom's unless the density has a maximum there.", "The remaining notes are on the crystal's structure and ground state.", "Without a U, r²SCAN can turn an insulating oxide or halide with moments into a metal.", "r²SCAN can give a metal moments that are too large, or that the real one lacks, and can choose the wrong order."], "structure": {"cell": {"a": 5.025, "b": 4.988, "c": 5.328, "beta": 102.84}, "sites": [["Nb", "4e", 0.2156, 0.0543, 0.2933], ["O", "4e", 0.0677, 0.7477, 0.0201], ["O", "4e", 0.4397, 0.1816, 0.6401]], "relaxed_in": "r²SCAN", "starting_structure": "a calculated one from the Alexandria database"}, "values": {"mean_charges_e": {"Nb": 2.5, "O": -1.25}, "charges_of_unlike_sites_e": {"O1": -1.29, "O2": -1.21}, "mean_basin_volumes_Å3": {"Nb": 10.2, "O": 11.2}}, "ground_state": {"method": "r²SCAN", "program": "our DFT code", "energy_above_hull_meV_per_atom": 53, "magnetic_order": "antiferromagnetic"}, "notes_on_the_results": {"notes": ["The remaining notes are on the crystal's structure and ground state.", "The crystal lies 53 meV per atom above another structure of this formula, one from the Materials Project in space group I4_1/a."]}, "run_times": {"this_property": ["Our DFT code, r²SCAN single point with Bader charges (12 atoms, 672 k-points, spin-polarised): 61 s on 16 vCPUs (AMD EPYC)."]}}